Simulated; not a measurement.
{"formula": "C7H9CuMo3N5O10", "space_group": "P2_1/m", "property": "Bader charges", "method": {"name": "r²SCAN+rVV10, with Bader's analysis of the density", "program": "our DFT code", "known_error": "In our tests on over 100 crystals, our DFT code's and VASP's mean charges of an element differed by 0.01 e in the median, and by about 0.3 e at most, in perchlorates, where our DFT code's match a calculation with all the electrons."}, "notes": ["Sites are numbered by element in the order of the structure's list, and are given only where an element's atoms differ by 0.05 e or more.", "A Bader charge is not an oxidation state: in a salt it's usually smaller, and in an alloy it also counts how the atoms share the space.", "Our own script averages the atoms' charges, and gives any maximum of the density on a bond between two like atoms of a non-metal or metalloid to those atoms.", "The remaining notes are on the crystal's structure and ground state.", "r²SCAN binds monovalent Cu in oxides too weakly against divalent Cu and the metal, by about 0.1 eV for each Cu atom in our test against measurement. So it makes Cu₂O unstable against CuO and Cu, though the real one is stable.", "Without a U, the gap in r²SCAN+rVV10 of a compound with moments on an open d shell can be several times too narrow.", "r²SCAN+rVV10 can choose the wrong magnetic order, or give one to a crystal that really has none."], "structure": {"cell": {"a": 8.745, "b": 7.525, "c": 11.353, "beta": 90.74}, "sites": [["Cu", "2a", 0, 0, 0], ["Mo", "2e", 0.3284, 0.25, 0.8787], ["Mo", "4f", 0.3758, 0.0021, 0.1239], ["C", "2e", 0.0234, 0.25, 0.5038], ["C", "2e", 0.1846, 0.25, 0.4652], ["C", "2e", 0.5986, 0.25, 0.481], ["C", "2e", 0.7653, 0.25, 0.505], ["C", "2e", 0.8911, 0.25, 0.4318], ["C", "4f", 0.0913, 0.606, 0.7637], ["O", "2e", 0.1357, 0.25, 0.9191], ["O", "2e", 0.3279, 0.25, 0.7292], ["O", "2e", 0.3826, 0.25, 0.0827], ["O", "2e", 0.5799, 0.25, 0.8899], ["O", "4f", 0.1795, 0.5346, 0.0983], ["O", "4f", 0.3918, 0.0213, 0.2719], ["O", "4f", 0.3922, 0.0125, 0.9166], ["N", "2e", 0.8278, 0.25, 0.6138], ["N", "2e", 0.8934, 0.25, 0.3071], ["N", "2e", 0.9829, 0.25, 0.6164], ["N", "4f", 0.0701, 0.6595, 0.8721], ["H", "2e", 0.261, 0.25, 0.5415], ["H", "2e", 0.5357, 0.25, 0.5633], ["H", "2e", 0.77, 0.25, 0.6901], ["H", "4f", 0.0905, 0.0301, 0.7323], ["H", "4f", 0.2097, 0.1335, 0.4112], ["H", "4f", 0.4354, 0.6333, 0.5704]], "relaxed_in": "r²SCAN+rVV10", "starting_structure": "a measured one from the Crystallography Open Database"}, "values": {"mean_charges_e": {"Cu": 1.29, "Mo": 2.78, "C": 0.5, "O": -1.0, "N": -0.91, "H": 0.15}, "charges_of_unlike_sites_e": {"Mo1": 2.73, "Mo2": 2.81, "C1": 0.56, "C2": -0.03, "C3": -0.01, "C4": 0.51, "C5": 0.34, "C6": 1.08, "O1": -0.99, "O2": -0.86, "O3": -1.14, "O4": -1.16, "O5": -0.95, "O6": -0.82, "O7": -1.14, "N1": -0.86, "N2": -1.38, "N3": -0.75, "N4": -0.79, "H1": 0.09, "H2": 0.07, "H3": 0.48, "H4": 0.23, "H5": 0.06, "H6": 0.08}, "mean_basin_volumes_Å3": {"Cu": 9.3, "Mo": 9.1, "C": 9.5, "O": 15.2, "N": 12.3, "H": 5.8}}, "ground_state": {"method": "r²SCAN+rVV10", "program": "our DFT code", "energy_above_hull_meV_per_atom": 190, "magnetic_order": "antiferromagnetic"}, "run_times": {"this_property": ["Our DFT code, r²SCAN+rVV10 single point with Bader charges (70 atoms, 60 k-points, spin-polarised): 2.1 min on 16 vCPUs (AMD EPYC)."]}}